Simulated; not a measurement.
{"formula": "HgIn2TeS3", "space_group": "P1", "property": "relaxed structure and formation energy", "method": {"name": "r²SCAN+rVV10", "program": "dft"}, "notes": ["A learned potential took the relaxation's first steps, and DFT finished it. No distortion of lower symmetry was looked for, except any that an order of spins or orbitals brings, so the crystal may be unstable against one.", "The values with spin–orbit coupling rest on a further run, with no atom moved. All the others leave it out.", "The hull is built from a list of measured and predicted phases of these elements, in the same method. Most of those were relaxed by a learned potential and then loosely by DFT, which in a few left the potential's cell as it was.", "A label such as In1 counts that element's sites, in the structure's order.", "Our list of phases has no other structure of this formula, so none was compared.", "Without spin–orbit coupling, a narrow gap in r²SCAN+rVV10 of a compound of Sb, Te, Hg or Tl can be too wide as well as too narrow."], "values": {"formation_energy_eV_per_atom": -0.53, "energy_above_hull_meV_per_atom": 67, "cohesive_energy_eV_per_atom": 3.07, "band_gap_eV": 1.19, "gap_is_direct": true, "least_direct_gap_eV": 1.19, "density_g_per_cm3": 5.54, "volume_Å3_per_atom": 28.01, "magnetic_order": "none", "formation_energy_with_spin_orbit_eV_per_atom": -0.533, "band_gap_with_spin_orbit_eV": 1.14, "least_direct_gap_with_spin_orbit_eV": 1.14, "dimensions_of_bonding": 3, "is_polar": true, "nearest_neighbours_Å": {"In–S": 2.47, "Hg–S": 2.56, "Hg–Te": 2.76}, "neighbours": {"Hg": "3 S (1 at 2.56, 1 at 2.61 and 1 at 2.62 Å) and 1 Te at 2.76 Å [HgS₃Te tetrahedron, angles 106 to 119°]", "In1 and In2": "3 S at 2.47 to 2.49 Å and 1 Te at 2.78 to 2.79 Å [InS₃Te tetrahedron, angles 102 to 118°]", "Te": "1 Hg at 2.76 Å and 2 In at 2.78 and 2.79 Å", "S1, S2 and S3": "2 In at 2.47 to 2.49 Å and 1 Hg at 2.56 to 2.62 Å"}, "shortest_distances_of_other_pairs_Å": {"In–In": 3.98}, "lowest_mixture_of_other_formulas": [{"formula": "In2S3", "space_group": "I4_1/amd", "share_of_atoms": 0.714, "formation_energy_eV_per_atom": -0.772, "structure_is_from": "the Materials Project"}, {"formula": "HgTe", "space_group": "F-43m", "share_of_atoms": 0.286, "formation_energy_eV_per_atom": -0.161, "structure_is_from": "the Materials Project"}], "energy_above_that_mixture_meV_per_atom": 67}, "structure": {"cell": {"a": 5.813, "b": 5.887, "c": 6.91, "alpha": 112.84, "beta": 112.84, "gamma": 91.95}, "sites": [["Hg", "1a", 0, 0, 0], ["In", "1a", 0.4971, 0.4918, 0.996], ["In", "1a", 0.754, 0.2675, 0.5102], ["Te", "1a", 0.3538, 0.8519, 0.3048], ["S", "1a", 0.1239, 0.1266, 0.7328], ["S", "1a", 0.6029, 0.6217, 0.7345], ["S", "1a", 0.8724, 0.3886, 0.2506]], "relaxed_in": "r²SCAN+rVV10", "before_relaxation": {"source": "a calculated one from the Open Quantum Materials Database", "space_group": "P1", "cell": {"a": 5.907, "b": 6.004, "c": 6.952, "alpha": 112.29, "beta": 112.24, "gamma": 92.44}, "sites": [["Hg", "1a", 0, 0, 0], ["In", "1a", 0.4954, 0.495, 0.9941], ["In", "1a", 0.7567, 0.2682, 0.5087], ["Te", "1a", 0.3577, 0.8564, 0.3051], ["S", "1a", 0.1265, 0.1354, 0.7328], ["S", "1a", 0.6113, 0.6211, 0.733], ["S", "1a", 0.8671, 0.3861, 0.2418]]}}, "notes_on_the_results": {"notes": ["Through its 1 Te and 3 S, Hg shares corners with 8 In. Through its 1 Te and 3 S, each In shares corners with 4 Hg and 4 In (In–S/Te–In 101 to 109°).", "The formation energy is relative to solid Hg, fcc In, trigonal Te and orthorhombic S₈.", "No moments survive from a start with parallel spins.", "The band gap is direct, at Γ."], "on_the_method": {"known_error": "On compounds with a large volume per atom in our tests, it missed measured formation enthalpies by 0.06 eV per atom and volumes by 1.7% on average. Its competing phases and elements may have used any of our builds. Put on one zero, their energies agreed within 0.13 meV per atom in nine of ten, but about one magnetic run in fifty ended in another state."}}, "run_times": {"relaxation_and_ground_state": ["The learned potential PET-MAD, first guess at the structure, which DFT may not use (7 atoms): 11 s on 4 vCPUs (AMD EPYC).", "r²SCAN+rVV10 single point, 2 runs (7 atoms): 12 s (36 k-points) and 34 s (4×4×4 k-mesh, spin-polarised) on 4 vCPUs (Intel Xeon).", "r²SCAN+rVV10 single point (7 atoms, 240 k-points): 14 s on 16 vCPUs (Intel Xeon).", "r²SCAN+rVV10 relaxation (7 atoms, 4×4×4 k-mesh, 6 steps): 12 s on 16 vCPUs (Intel Xeon).", "r²SCAN+rVV10 single point with band energies (7 atoms, 4×4×4 k-mesh, bands at 196 k-points): 11 s on 16 vCPUs (Intel Xeon).", "r²SCAN+rVV10 single point with band energies (7 atoms, 4×4×4 k-mesh, bands at 7 k-points): 15 s on 4 vCPUs (Intel Xeon).", "r²SCAN+rVV10+SOC single point with band energies (7 atoms, 36 k-points, bands at 11 k-points): 21 s on 16 vCPUs (Intel Xeon).", "Together these used 20 vCPU-minutes."]}}